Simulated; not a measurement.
{"formula": "Ba2Zn2ClF7", "space_group": "P2_1/m", "property": "dielectric response", "method": {"name": "r²SCAN perturbation theory, at 0 K", "program": "dft", "known_error": "In our tests against measurements, in r²SCAN, electronic permittivities of main-group and closed-shell compounds were typically 4% too high (65 crystals), and static ones under 20 were 4% off (85, mostly measured at room temperature)."}, "notes": ["The indices and the reflectance, at normal incidence, hold well below the gap and above the vibrations, and the polarisability is by Clausius and Mossotti's relation. A single permittivity is a mean over directions, and the single index and the reflectance follow from the mean electronic permittivity. The principal indices are listed lowest first, and the birefringence is their spread.", "Tensors have x along a and y in the plane of a and b, and a Born tensor is that of the atom at its site's listed position, with a row for each direction of the field. An element's sites are numbered in the structure's order.", "The listed frequencies are harmonic, at Γ and transverse, with each degenerate set given once. Stability away from Γ wasn't calculated.", "The remaining notes are on the crystal's structure and ground state.", "The gap of a halide in r²SCAN is typically 25 to 35% too narrow, by our tests."], "caution": "Some of these results are doubtful; see the notes after them.", "structure": {"cell": {"a": 7.668, "b": 5.797, "c": 8.923, "beta": 106.9}, "sites": [["Ba", "2e", 0.1662, 0.25, 0.4107], ["Ba", "2e", 0.2017, 0.25, 0.9267], ["Zn", "2e", 0.6724, 0.25, 0.2662], ["Zn", "2e", 0.6851, 0.25, 0.8281], ["Cl", "2e", 0.62, 0.25, 0.5311], ["F", "2e", 0.7544, 0.25, 0.0678], ["F", "4f", 0.1271, 0.5075, 0.1587], ["F", "4f", 0.1396, 0.5014, 0.6549], ["F", "4f", 0.493, 0.0024, 0.1702]], "relaxed_in": "r²SCAN", "starting_structure": "a measured one from the Crystallography Open Database"}, "values": {"static_permittivity": 12.9, "electronic_permittivity": 2.58, "ionic_permittivity": 10.3, "refractive_index": 1.61, "principal_refractive_indices": [1.584, 1.608, 1.626], "birefringence": 0.042, "reflectance_below_the_gap": 0.054, "electronic_polarisability_Å3_per_formula_unit": 15.6, "static_permittivity_tensor": [[10.8, 0, -1.1], [0, 14.8, 0], [-1.1, 0, 13.1]], "electronic_permittivity_tensor": [[2.52, 0, -0.03], [0, 2.59, 0], [-0.03, 0, 2.64]], "born_charges_e": [{"site": "Ba1", "mean": 2.65, "tensor": [[2.62, 0, 0], [0, 2.75, 0], [0.01, 0, 2.57]]}, {"site": "Ba2", "mean": 2.72, "tensor": [[2.54, 0, -0.05], [0, 2.79, 0], [-0.04, 0, 2.82]]}, {"site": "Zn1", "mean": 2.3, "tensor": [[2.23, 0, -0.04], [0, 2.23, 0], [-0.2, 0, 2.44]]}, {"site": "Zn2", "mean": 2.29, "tensor": [[2.12, 0, -0.13], [0, 2.28, 0], [0.02, 0, 2.48]]}, {"site": "Cl", "mean": -1.13, "tensor": [[-0.98, 0, 0.13], [0, -1.01, 0], [0.12, 0, -1.4]]}, {"site": "F1", "mean": -1.27, "tensor": [[-0.92, 0, 0.24], [0, -1.21, 0], [0.25, 0, -1.68]]}, {"site": "F2", "mean": -1.27, "tensor": [[-1.23, -0.07, 0.03], [-0.07, -1.28, 0.05], [-0.02, 0, -1.3]]}, {"site": "F3", "mean": -1.29, "tensor": [[-1.32, -0.03, -0.02], [0, -1.29, -0.06], [0.04, -0.02, -1.26]]}, {"site": "F4", "mean": -1.22, "tensor": [[-1.26, -0.3, -0.1], [-0.34, -1.34, -0.1], [-0.09, -0.09, -1.06]]}], "infrared_active_frequencies_cm-1": [33, 65, 83, 89, 98, 113, 121, 125, 130, 134, 135, 161, 163, 167, 168, 188, 196, 209, 216, 219, 221, 240, 241, 252, 265, 289, 298, 334, 347, 396, 416, 443, 492], "permittivity_that_each_adds": [2.13, 0.24, 0.21, 0.77, 0.97, 1.98, 0.0, 0.14, 0.7, 0.02, 0.21, 0.03, 0.24, 0.11, 0.0, 0.31, 0.37, 0.47, 0.31, 0.21, 0.01, 0.06, 0.1, 0.12, 0.1, 0.18, 0.03, 0.0, 0.07, 0.07, 0.14, 0.02, 0.02], "other_optical_frequencies_cm-1": [28, 54, 68, 80, 83, 94, 101, 104, 110, 124, 126, 137, 140, 148, 157, 183, 184, 188, 200, 212, 214, 227, 241, 242, 245, 259, 263, 282, 283, 309, 341, 347, 397, 414, 415, 498], "highest_polar_longitudinal_frequency_cm-1": 503}, "ground_state": {"method": "r²SCAN", "program": "dft", "energy_above_hull_meV_per_atom": 0, "magnetic_order": "none"}, "notes_on_the_results": {"notes": ["Of the 10.3 that the ions add to the mean permittivity, 2.13 comes from the vibration at 33 cm⁻¹ (kinetic energy 85% F and 10% Ba), 1.98 from that at 113 cm⁻¹ (34% Ba, 27% Cl, 21% F and 18% Zn) and 0.97 from that at 98 cm⁻¹ (41% Ba, 33% Zn and 26% F). The polar vibrations' mean frequency, weighted by what each adds and taken over inverse squares, is 65 cm⁻¹.", "The lowest optical vibration's kinetic energy is 88% F and 10% Zn, and the highest one's 96% F.", "The lowest vibration at Γ, at 28 cm⁻¹, is too near zero to tell whether the crystal would distort.", "The structure's symmetry forbids piezoelectricity."]}, "run_times": {"this_property": ["r²SCAN DFPT Γ-point phonons, permittivity and Born charges with their ground state (24 atoms, 24 k-points, further k-points of its own for the field's response): 93 s on 16 vCPUs (Intel Xeon)."]}}